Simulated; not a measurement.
{"material": "CuGa₂ on InAlP₂(001)", "family": "metallic compounds on III–V and II–VI semiconductors", "design": {"semiconductor": "InAlP2", "face": "(001)", "contact": "CuGa2"}, "name": "CuGa₂ on InAlP₂(001)", "semiconductor": "InAlP2", "semiconductor_face": "(001)", "contact": "CuGa2", "contact_structure": "relaxed from COD 1524302", "contact_space_group": "P4/mmm", "spin": "none, so any magnetic order is left out", "terminating_element": null, "segregated_element": null, "method": "Periodic cells of alternating semiconductor and contact, each with two interfaces and its own orientation of the contact, which takes the strain. The learned potential PET-MAD chose each cell's endings and arrangement. Our DFT code then relaxed all but the semiconductor's middle in r²SCAN (PAW, 480 eV). A barrier joins r²SCAN's Fermi level to the bulk's HSE06 band edges through the electrostatic potential in that middle, with spin–orbit coupling in the valence edge. It and the interface energy are means of the cell's two interfaces. The interface energy is against the bulk semiconductor and the strained contact, whose strain energy is the learned potential's, at the chemical potentials given, which are in the middle of any range that is left free, and against the pure element for any added atoms. That with no reservoir has each cell at the potentials that favour it least, of those that the two crystals allow with the difference between the two mixed elements held as given. A relaxation has settled once its forces are under 0.12 eV/Å and the next step promises under 0.03 eV, or once they are under 0.35 eV/Å and two steps have gained under 0.03 eV.", "check_against_measurements": {"summary": "This method failed its comparison with measurements on such contacts. Against 47 published barriers of cleanly laid contacts on III–V crystals, nearly all pure metals and two on an antimony-covered face, it was 0.30 eV off (root mean square), and 0.19 eV too low on average. The difference between two contacts on one crystal was 0.22 eV off, which is worse than the 0.17 eV of predicting none, though the difference between two semiconductors under one metal did beat that. These compounds, the ordered alloys and interface energies are unchecked. So these values are this method's, and aren't known to be a real contact's.", "properties": {}}, "notes": ["every interface is clean and at 0 K; the search lets the outer 3 to 4 Å of each crystal mix, which for a reactive metal can take up most or all of the contact, as that may be only 11 Å thick", "the search is short and can miss the lowest arrangement, and the barriers have no image lowering or band bending", "the k-mesh is shifted to leave out the zone's centre, so states at a band's very edge aren't sampled; a negative barrier means that the Fermi level lies in the band, and its size is rough", "VASP supplied the band edges' small steps from the k-mesh to the true extrema, and the spin–orbit shift", "the two mixed elements' chemical potentials differ as the energies of formation of InP and AlP do, or as nearly as the contact allows", "InAlP₂ is an ordered crystal, which stands for the alloy with equal parts"], "caution": "Some of these results are doubtful; see the notes after them.", "electron_barrier_eV": 1.19, "hole_barrier_eV": 1.04, "hse06_band_gap_eV": 2.23, "interface_energy_J_per_m2": 0.55, "interface_energy_with_no_reservoir_J_per_m2": 0.82, "values_are": "means over the cells", "cells_without_a_result": 0, "barrier_standard_error_eV": 0.12, "barrier_standard_error_is": "from these cells' scatter", "chemical_potentials_against_the_elements_eV": {"In": -0.36, "Al": -1.1, "P": -0.36, "Cu": -0.12, "Ga": -0.06}, "cells": [{"contact_face": "(001)", "contact_strains_percent": [0.8, 0.8], "area_angstrom2": 80.5, "formula": "Al20Cu20Ga53In20P47", "electron_barrier_eV": 1.23, "hole_barrier_eV": 1.0, "interface_energy_J_per_m2": 0.55, "k_mesh": [4, 4, 1], "largest_force_eV_per_angstrom": 0.048, "relaxation_settled": true, "thickest_mixed_layer_angstrom": 1.4, "contact_atoms": 73, "contact_atoms_over_3.6_angstrom_from_the_semiconductors": 56, "structure_from_the_learned_potential": {"lattice_angstrom": [[4.012, 8.024, 0.0], [-8.024, 4.012, 0.0], [-1.101, -1.037, 40.12]], "species": ["Ga", "Ga", "Ga", "Ga", "Ga", "Ga", "Ga", "Ga", "Ga", "Ga", "Ga", "Ga", "Ga", "Ga", "Ga", "P", "P", "P", "P", "P", "In", "In", "In", "In", "In", "P", "P", "P", "P", "P", "Al", "Al", "Al", "Al", "Al", "P", "P", "P", "P", "P", "In", "In", "In", "In", "In", "P", "P", "P", "P", "P", "Al", "Al", "Al", "Al", "Al", "P", "P", "P", "P", "P", "In", "In", "In", "In", "In", "P", "P", "P", "P", "P", "Al", "Al", "Al", "Al", "Al", "P", "P", "P", "P", "P", "In", "In", "In", "In", "In", "P", "P", "P", "P", "P", "Al", "Al", "Al", "Al", "Al", "P", "P", "P", "P", "P", "Ga", "Ga", "Ga", "Ga", "Ga", "P", "P", "Ga", "Ga", "Ga", "Ga", "Ga", "Ga", "Ga", "Ga", "Ga", "Ga", "Ga", "Ga", "Ga", "Cu", "Cu", "Cu", "Cu", "Cu", "Cu", "Cu", "Cu", "Cu", "Cu", "Ga", "Ga", "Ga", "Ga", "Ga", "Ga", "Ga", "Ga", "Ga", "Ga", "Ga", "Ga", "Ga", "Ga", "Ga", "Ga", "Ga", "Ga", "Ga", "Ga", "Cu", "Cu", "Cu", "Cu", "Cu", "Cu", "Cu", "Cu", "Cu", "Cu"], "cartesian_positions_angstrom": [[0.004, 0.029, -14.959], [1.126, 8.426, -14.963], [-5.103, 3.647, -14.95], [-2.426, 3.28, -15.031], [-1.543, 8.782, -15.02], [-1.985, 6.034, -15.033], [0.343, 2.775, -14.863], [-4.342, 9.312, -14.845], [-4.674, 6.422, -14.762], [0.682, 5.65, -14.771], [-4.094, 7.965, -12.75], [0.102, 4.103, -12.757], [-3.996, 3.265, -12.664], [0.003, 8.81, -12.668], [-4.007, 12.034, -12.555], [-2.029, 8.032, -11.506], [-1.964, 4.026, -11.507], [-5.987, 4.004, -11.376], [1.983, 8.047, -11.377], [-6.011, 8.036, -11.339], [-2.004, 6.03, -9.931], [-1.943, 2.067, -9.85], [-2.065, 9.988, -9.846], [-6.006, 6.01, -9.808], [1.997, 6.048, -9.805], [-4.009, 2.011, -8.341], [-3.974, 6.017, -8.305], [-0.035, 6.032, -8.303], [0.017, 2.019, -8.256], [-4.024, 10.03, -8.255], [-4.005, 4.005, -7.012], [0.001, 8.044, -7.01], [-4.006, 8.016, -6.983], [0.0, 4.033, -6.983], [0.004, 0.008, -6.972], [-6.004, 4.012, -5.701], [2.009, 4.012, -5.697], [2.001, 8.024, -5.7], [-2.009, 4.009, -5.7], [-1.996, 8.027, -5.7], [-2.006, 10.03, -4.14], [-6.018, 6.018, -4.14], [2.006, 6.018, -4.14], [-2.006, 2.006, -4.14], [-2.006, 6.018, -4.14], [0.0, 10.03, -2.588], [-4.012, 6.018, -2.588], [-4.012, 10.03, -2.588], [0.0, 2.006, -2.588], [0.0, 6.018, -2.588], [-4.012, 4.012, -1.294], [-4.012, 8.024, -1.294], [0.0, 0.0, -1.294], [0.0, 4.012, -1.294], [0.0, 8.024, -1.294], [-6.018, 4.012, 0.0], [2.006, 4.012, 0.0], [2.006, 8.024, 0.0], [-2.006, 4.012, 0.0], [-2.006, 8.024, 0.0], [-2.006, 10.03, 1.552], [-6.018, 6.018, 1.552], [2.006, 6.018, 1.552], [-2.006, 2.006, 1.552], [-2.006, 6.018, 1.552], [0.0, 10.03, 3.104], [-4.012, 6.018, 3.104], [-4.012, 10.03, 3.104], [0.0, 2.006, 3.104], [0.0, 6.018, 3.104], [-4.012, 4.012, 4.398], [-4.012, 8.024, 4.398], [0.0, 0.0, 4.398], [0.0, 4.012, 4.398], [0.0, 8.024, 4.398], [-6.019, 4.019, 5.691], [2.007, 4.013, 5.697], [2.007, 8.01, 5.698], [-2.007, 3.99, 5.686], [-2.004, 8.014, 5.681], [-2.01, 10.025, 7.228], [-2.017, 6.003, 7.226], [-6.011, 6.023, 7.258], [-2.001, 1.991, 7.258], [1.994, 6.013, 7.271], [-0.013, 10.024, 8.788], [-3.998, 10.004, 8.801], [-0.037, 5.993, 8.801], [-3.996, 6.021, 8.809], [0.009, 2.007, 8.818], [-0.064, 8.012, 10.072], [-7.99, 3.994, 10.083], [-3.974, 4.005, 10.088], [-4.014, 8.016, 10.13], [-0.015, 4.009, 10.136], [1.976, 7.963, 11.273], [-5.95, 4.033, 11.412], [-2.037, 8.039, 11.478], [2.002, 4.009, 11.445], [-2.018, 3.974, 11.464], [-2.001, 1.873, 12.656], [1.998, 6.049, 12.737], [-1.994, 6.008, 12.828], [-6.059, 6.022, 12.781], [-1.941, 10.076, 12.803], [-0.065, 1.386, 13.92], [0.1, 9.735, 14.002], [-3.979, 10.954, 14.037], [0.045, 5.844, 14.213], [-4.125, 6.366, 14.374], [-5.474, 8.171, 16.093], [0.03, 7.835, 15.702], [-2.446, 10.66, 16.177], [-2.75, 7.828, 16.174], [-3.597, 2.505, 16.136], [-0.258, 4.54, 16.254], [-5.806, 5.39, 16.282], [-0.565, 1.796, 16.186], [-3.043, 5.076, 16.32], [2.765, 6.954, 16.231], [1.63, 8.694, 17.627], [1.332, 5.725, 17.896], [0.955, 2.98, 17.867], [-7.53, 4.242, 17.886], [-1.069, 9.042, 17.716], [-1.466, 6.252, 17.867], [-1.884, 3.307, 17.776], [-3.96, 9.372, 17.91], [-4.273, 6.637, 18.038], [-4.753, 3.765, 17.933], [-0.731, 1.772, 19.471], [2.865, 7.049, 19.405], [-5.518, 8.202, 19.536], [-5.925, 5.39, 19.487], [-3.501, 2.157, 19.442], [0.143, 7.442, 19.365], [-0.311, 4.584, 19.398], [-2.342, 10.592, 19.437], [-2.625, 7.849, 19.467], [-3.066, 4.954, 19.45], [-0.66, 1.762, 21.968], [2.93, 7.002, 21.94], [-5.517, 8.24, 22.011], [-5.96, 5.452, 21.957], [-3.475, 2.195, 21.927], [0.152, 7.38, 21.882], [-0.221, 4.549, 21.9], [-2.326, 10.641, 21.93], [-2.704, 7.799, 21.951], [-3.094, 4.999, 21.923], [1.699, 8.576, 23.549], [1.279, 5.763, 23.645], [0.913, 3.004, 23.683], [-7.471, 4.242, 23.656], [-1.079, 9.01, 23.436], [-1.43, 6.138, 23.417], [-1.83, 3.382, 23.472], [-3.868, 9.448, 23.586], [-4.344, 6.621, 23.5], [-4.738, 3.857, 23.435]]}, "structure_relaxed_in_r2scan": {"lattice_angstrom": [[4.012, 8.024, 0.0], [-8.024, 4.012, 0.0], [-1.072, -1.039, 40.157]], "species": ["Ga", "Ga", "Ga", "Ga", "Ga", "Ga", "Ga", "Ga", "Ga", "Ga", "Ga", "Ga", "Ga", "Ga", "Ga", "P", "P", "P", "P", "P", "In", "In", "In", "In", "In", "P", "P", "P", "P", "P", "Al", "Al", "Al", "Al", "Al", "P", "P", "P", "P", "P", "In", "In", "In", "In", "In", "P", "P", "P", "P", "P", "Al", "Al", "Al", "Al", "Al", "P", "P", "P", "P", "P", "In", "In", "In", "In", "In", "P", "P", "P", "P", "P", "Al", "Al", "Al", "Al", "Al", "P", "P", "P", "P", "P", "In", "In", "In", "In", "In", "P", "P", "P", "P", "P", "Al", "Al", "Al", "Al", "Al", "P", "P", "P", "P", "P", "Ga", "Ga", "Ga", "Ga", "Ga", "P", "P", "Ga", "Ga", "Ga", "Ga", "Ga", "Ga", "Ga", "Ga", "Ga", "Ga", "Ga", "Ga", "Ga", "Cu", "Cu", "Cu", "Cu", "Cu", "Cu", "Cu", "Cu", "Cu", "Cu", "Ga", "Ga", "Ga", "Ga", "Ga", "Ga", "Ga", "Ga", "Ga", "Ga", "Ga", "Ga", "Ga", "Ga", "Ga", "Ga", "Ga", "Ga", "Ga", "Ga", "Cu", "Cu", "Cu", "Cu", "Cu", "Cu", "Cu", "Cu", "Cu", "Cu"], "cartesian_positions_angstrom": [[-0.018, 0.034, -14.964], [1.081, 8.433, -14.945], [-5.101, 3.632, -14.95], [-2.439, 3.276, -15.06], [-1.597, 8.806, -15.087], [-2.002, 6.03, -15.079], [0.31, 2.754, -14.855], [-4.388, 9.323, -14.868], [-4.711, 6.398, -14.779], [0.662, 5.66, -14.741], [-4.094, 7.934, -12.76], [0.1, 4.078, -12.729], [-3.999, 3.268, -12.619], [0.068, 8.771, -12.597], [-3.995, 12.064, -12.544], [-2.012, 8.018, -11.537], [-1.962, 4.022, -11.491], [-5.98, 3.996, -11.364], [2.022, 8.048, -11.335], [-6.0, 8.031, -11.334], [-1.999, 6.029, -9.93], [-1.925, 2.075, -9.827], [-2.062, 9.971, -9.857], [-5.993, 6.008, -9.802], [2.005, 6.03, -9.79], [-4.008, 2.007, -8.347], [-3.964, 6.018, -8.303], [-0.033, 6.026, -8.302], [0.035, 2.014, -8.245], [-4.014, 10.023, -8.252], [-4.003, 4.0, -7.017], [0.004, 8.04, -7.014], [-4.003, 8.01, -6.981], [0.004, 4.03, -6.98], [0.009, 0.0, -6.968], [-5.999, 4.012, -5.696], [2.012, 4.014, -5.69], [2.001, 8.024, -5.698], [-2.008, 4.009, -5.698], [-1.994, 8.027, -5.696], [-2.006, 10.03, -4.14], [-6.018, 6.018, -4.14], [2.006, 6.018, -4.14], [-2.006, 2.006, -4.14], [-2.006, 6.018, -4.14], [0.0, 10.03, -2.588], [-4.012, 6.018, -2.588], [-4.012, 10.03, -2.588], [0.0, 2.006, -2.588], [0.0, 6.018, -2.588], [-4.012, 4.012, -1.294], [-4.012, 8.024, -1.294], [0.0, 0.0, -1.294], [0.0, 4.012, -1.294], [0.0, 8.024, -1.294], [-6.018, 4.012, 0.0], [2.006, 4.012, 0.0], [2.006, 8.024, 0.0], [-2.006, 4.012, 0.0], [-2.006, 8.024, 0.0], [-2.006, 10.03, 1.552], [-6.018, 6.018, 1.552], [2.006, 6.018, 1.552], [-2.006, 2.006, 1.552], [-2.006, 6.018, 1.552], [0.0, 10.03, 3.104], [-4.012, 6.018, 3.104], [-4.012, 10.03, 3.104], [0.0, 2.006, 3.104], [0.0, 6.018, 3.104], [-4.012, 4.012, 4.398], [-4.012, 8.024, 4.398], [0.0, 0.0, 4.398], [0.0, 4.012, 4.398], [0.0, 8.024, 4.398], [-6.02, 4.02, 5.695], [2.006, 4.015, 5.7], [2.006, 8.018, 5.699], [-2.007, 3.994, 5.692], [-2.007, 8.018, 5.686], [-2.018, 10.027, 7.23], [-2.015, 6.005, 7.228], [-6.013, 6.023, 7.259], [-2.0, 1.994, 7.259], [1.994, 6.018, 7.264], [-0.019, 10.022, 8.78], [-4.009, 10.011, 8.8], [-0.032, 5.998, 8.798], [-3.997, 6.016, 8.804], [0.008, 2.01, 8.818], [-0.066, 8.013, 10.069], [-8.002, 3.995, 10.084], [-3.979, 3.998, 10.077], [-4.02, 8.013, 10.118], [-0.015, 4.015, 10.13], [1.965, 7.973, 11.285], [-5.958, 4.027, 11.404], [-2.042, 8.05, 11.462], [2.004, 4.014, 11.442], [-2.023, 3.987, 11.45], [-1.992, 1.897, 12.639], [2.002, 6.045, 12.751], [-2.044, 6.024, 12.798], [-6.059, 6.019, 12.762], [-1.96, 10.072, 12.8], [-0.061, 1.366, 13.917], [0.103, 9.767, 13.996], [-3.993, 10.952, 14.038], [-0.012, 5.847, 14.184], [-4.124, 6.434, 14.406], [-5.458, 8.17, 16.128], [0.064, 7.88, 15.632], [-2.453, 10.677, 16.177], [-2.692, 7.829, 16.188], [-3.571, 2.531, 16.133], [-0.255, 4.538, 16.236], [-5.81, 5.387, 16.298], [-0.57, 1.836, 16.174], [-3.045, 5.082, 16.351], [2.754, 6.933, 16.224], [1.632, 8.694, 17.597], [1.352, 5.708, 17.889], [0.955, 2.975, 17.868], [-7.547, 4.249, 17.883], [-1.037, 9.041, 17.722], [-1.475, 6.242, 17.907], [-1.879, 3.32, 17.806], [-3.94, 9.366, 17.939], [-4.272, 6.656, 18.066], [-4.734, 3.755, 17.953], [-0.735, 1.762, 19.469], [2.872, 7.04, 19.41], [-5.515, 8.202, 19.56], [-5.944, 5.401, 19.483], [-3.472, 2.156, 19.446], [0.16, 7.436, 19.366], [-0.305, 4.576, 19.398], [-2.316, 10.615, 19.435], [-2.601, 7.856, 19.486], [-3.074, 4.963, 19.466], [-0.652, 1.759, 21.967], [2.939, 7.017, 21.949], [-5.539, 8.221, 22.044], [-5.987, 5.425, 21.962], [-3.447, 2.183, 21.924], [0.185, 7.387, 21.874], [-0.212, 4.552, 21.905], [-2.338, 10.598, 21.936], [-2.721, 7.8, 21.972], [-3.089, 4.982, 21.952], [1.702, 8.564, 23.556], [1.268, 5.792, 23.651], [0.9, 2.991, 23.706], [-7.468, 4.21, 23.66], [-1.055, 9.003, 23.443], [-1.407, 6.143, 23.405], [-1.804, 3.367, 23.486], [-3.889, 9.469, 23.569], [-4.364, 6.595, 23.483], [-4.739, 3.832, 23.415]]}}, {"contact_face": "(001)", "contact_strains_percent": [0.8, 0.8], "area_angstrom2": 64.4, "formula": "Al16Cu17Ga40In16P36", "electron_barrier_eV": 1.5, "hole_barrier_eV": 0.73, "interface_energy_J_per_m2": 0.58, "k_mesh": [4, 4, 1], "largest_force_eV_per_angstrom": 0.048, "relaxation_settled": true, "thickest_mixed_layer_angstrom": 0.0, "contact_atoms": 57, "contact_atoms_over_3.6_angstrom_from_the_semiconductors": 48, "structure_from_the_learned_potential": {"lattice_angstrom": [[8.024, 0.0, 0.0], [0.0, 8.024, 0.0], [2.016, -2.05, 39.045]], "species": ["Ga", "Ga", "Ga", "Ga", "Ga", "Ga", "Ga", "Ga", "Cu", "Ga", "Ga", "Ga", "Ga", "P", "P", "P", "P", "In", "In", "In", "In", "P", "P", "P", "P", "Al", "Al", "Al", "Al", "P", "P", "P", "P", "In", "In", "In", "In", "P", "P", "P", "P", "Al", "Al", "Al", "Al", "P", "P", "P", "P", "In", "In", "In", "In", "P", "P", "P", "P", "Al", "Al", "Al", "Al", "P", "P", "P", "P", "In", "In", "In", "In", "P", "P", "P", "P", "Al", "Al", "Al", "Al", "P", "P", "P", "P", "Ga", "Ga", "Ga", "Ga", "Ga", "Ga", "Ga", "Ga", "Ga", "Ga", "Ga", "Ga", "Cu", "Cu", "Cu", "Cu", "Cu", "Cu", "Cu", "Cu", "Ga", "Ga", "Ga", "Ga", "Ga", "Ga", "Ga", "Ga", "Ga", "Ga", "Ga", "Ga", "Ga", "Ga", "Ga", "Ga", "Cu", "Cu", "Cu", "Cu", "Cu", "Cu", "Cu", "Cu"], "cartesian_positions_angstrom": [[1.995, 1.956, -15.05], [2.007, 6.105, -15.053], [6.057, 2.031, -14.982], [5.964, 6.028, -14.982], [4.134, 3.966, -15.006], [7.893, 4.095, -15.005], [7.99, 7.961, -14.945], [4.027, 0.096, -14.949], [2.004, 4.034, -13.735], [4.045, 7.389, -12.579], [8.006, 0.655, -12.569], [7.924, 3.175, -12.562], [4.119, 4.869, -12.55], [2.014, 8.033, -11.448], [2.011, 4.023, -11.424], [6.024, 4.023, -11.4], [6.023, 0.009, -11.388], [2.077, 1.994, -9.877], [1.938, 6.051, -9.878], [6.106, 6.026, -9.836], [5.932, 2.018, -9.84], [0.006, 2.015, -8.343], [4.01, 6.02, -8.342], [0.022, 6.024, -8.228], [3.996, 2.011, -8.228], [0.007, 0.035, -6.995], [4.012, 8.001, -6.995], [4.01, 4.044, -6.994], [0.009, 3.991, -6.994], [6.022, 0.0, -5.698], [6.021, 4.012, -5.699], [2.01, 0.0, -5.692], [2.01, 4.012, -5.689], [6.018, 6.018, -4.14], [6.018, 2.006, -4.14], [2.006, 6.018, -4.14], [2.006, 2.006, -4.14], [0.0, 6.018, -2.588], [0.0, 2.006, -2.588], [4.012, 6.018, -2.588], [4.012, 2.006, -2.588], [0.0, 0.0, -1.294], [8.024, 4.012, -1.294], [4.012, 8.024, -1.294], [4.012, 4.012, -1.294], [6.018, 0.0, 0.0], [6.018, 4.012, 0.0], [2.006, 0.0, 0.0], [2.006, 4.012, 0.0], [6.018, 6.018, 1.552], [6.018, 2.006, 1.552], [2.006, 6.018, 1.552], [2.006, 2.006, 1.552], [0.0, 6.018, 3.104], [0.0, 2.006, 3.104], [4.012, 6.018, 3.104], [4.012, 2.006, 3.104], [0.0, 0.0, 4.398], [8.024, 4.012, 4.398], [4.012, 8.024, 4.398], [4.012, 4.012, 4.398], [6.028, -0.005, 5.689], [6.028, 4.006, 5.69], [1.996, -0.005, 5.689], [1.996, 4.006, 5.689], [6.04, 2.001, 7.256], [1.978, 6.013, 7.256], [6.04, 6.013, 7.256], [1.978, 2.001, 7.256], [4.01, 6.009, 8.748], [4.009, 1.997, 8.748], [8.021, 1.996, 8.858], [8.021, 6.008, 8.857], [4.01, 4.003, 10.04], [4.01, 8.015, 10.04], [8.021, 4.001, 10.189], [8.021, 8.013, 10.189], [2.055, 3.995, 11.418], [2.055, 8.007, 11.418], [5.964, 3.994, 11.421], [5.964, 8.007, 11.421], [2.736, 6.0, 12.589], [2.736, 1.989, 12.589], [5.28, 5.998, 12.59], [5.28, 1.986, 12.59], [6.084, 5.996, 14.95], [6.084, 1.984, 14.951], [1.934, 1.985, 14.95], [1.933, 5.997, 14.949], [4.008, -0.022, 15.073], [4.009, 3.99, 15.073], [8.02, 3.991, 15.104], [8.02, -0.021, 15.104], [6.004, -0.022, 16.7], [4.004, 5.998, 16.696], [6.004, 3.992, 16.7], [4.005, 1.986, 16.695], [2.011, -0.021, 16.7], [8.017, 5.998, 16.73], [2.011, 3.993, 16.698], [8.017, 1.986, 16.727], [8.017, -0.016, 18.3], [5.997, 6.001, 18.27], [8.016, 3.994, 18.299], [5.997, 1.987, 18.267], [4.004, -0.016, 18.304], [2.01, 5.999, 18.27], [4.004, 3.995, 18.303], [2.01, 1.99, 18.266], [0.02, -0.046, 20.763], [6.025, 5.986, 20.777], [-0.006, 3.997, 20.762], [6.008, 1.984, 20.782], [4.015, -0.031, 20.782], [2.01, 5.988, 20.779], [4.02, 3.983, 20.781], [2.028, 1.965, 20.78], [6.044, -0.036, 22.328], [4.015, 5.992, 22.384], [6.027, 4.004, 22.365], [4.016, 1.98, 22.384], [2.006, -0.049, 22.369], [8.027, 5.99, 22.386], [1.991, 3.991, 22.328], [8.03, 1.979, 22.291]]}, "structure_relaxed_in_r2scan": {"lattice_angstrom": [[8.024, 0.0, 0.0], [0.0, 8.024, 0.0], [2.01, -2.043, 39.102]], "species": ["Ga", "Ga", "Ga", "Ga", "Ga", "Ga", "Ga", "Ga", "Cu", "Ga", "Ga", "Ga", "Ga", "P", "P", "P", "P", "In", "In", "In", "In", "P", "P", "P", "P", "Al", "Al", "Al", "Al", "P", "P", "P", "P", "In", "In", "In", "In", "P", "P", "P", "P", "Al", "Al", "Al", "Al", "P", "P", "P", "P", "In", "In", "In", "In", "P", "P", "P", "P", "Al", "Al", "Al", "Al", "P", "P", "P", "P", "In", "In", "In", "In", "P", "P", "P", "P", "Al", "Al", "Al", "Al", "P", "P", "P", "P", "Ga", "Ga", "Ga", "Ga", "Ga", "Ga", "Ga", "Ga", "Ga", "Ga", "Ga", "Ga", "Cu", "Cu", "Cu", "Cu", "Cu", "Cu", "Cu", "Cu", "Ga", "Ga", "Ga", "Ga", "Ga", "Ga", "Ga", "Ga", "Ga", "Ga", "Ga", "Ga", "Ga", "Ga", "Ga", "Ga", "Cu", "Cu", "Cu", "Cu", "Cu", "Cu", "Cu", "Cu"], "cartesian_positions_angstrom": [[2.006, 1.938, -15.078], [2.001, 6.111, -15.077], [6.064, 2.026, -14.989], [5.966, 6.025, -14.989], [4.142, 3.976, -15.039], [7.888, 4.075, -15.036], [7.982, 7.958, -14.976], [4.048, 0.092, -14.975], [2.004, 4.024, -13.765], [4.042, 7.426, -12.585], [7.998, 0.616, -12.584], [7.921, 3.205, -12.565], [4.116, 4.837, -12.565], [2.008, 8.031, -11.451], [2.007, 4.019, -11.428], [6.018, 4.019, -11.389], [6.02, 0.007, -11.378], [2.084, 1.986, -9.872], [1.93, 6.051, -9.872], [6.106, 6.027, -9.823], [5.931, 2.01, -9.824], [0.009, 2.014, -8.358], [4.004, 6.017, -8.357], [0.02, 6.02, -8.231], [3.994, 2.011, -8.231], [0.005, 0.035, -6.994], [4.009, 7.995, -6.994], [4.008, 4.045, -6.991], [0.007, 3.985, -6.991], [6.019, 0.001, -5.698], [6.019, 4.013, -5.697], [2.007, 0.001, -5.69], [2.007, 4.013, -5.688], [6.018, 6.018, -4.14], [6.018, 2.006, -4.14], [2.006, 6.018, -4.14], [2.006, 2.006, -4.14], [0.0, 6.018, -2.588], [0.0, 2.006, -2.588], [4.012, 6.018, -2.588], [4.012, 2.006, -2.588], [0.0, 0.0, -1.294], [8.024, 4.012, -1.294], [4.012, 8.024, -1.294], [4.012, 4.012, -1.294], [6.018, 0.0, 0.0], [6.018, 4.012, 0.0], [2.006, 0.0, 0.0], [2.006, 4.012, 0.0], [6.018, 6.018, 1.552], [6.018, 2.006, 1.552], [2.006, 6.018, 1.552], [2.006, 2.006, 1.552], [0.0, 6.018, 3.104], [0.0, 2.006, 3.104], [4.012, 6.018, 3.104], [4.012, 2.006, 3.104], [0.0, 0.0, 4.398], [8.024, 4.012, 4.398], [4.012, 8.024, 4.398], [4.012, 4.012, 4.398], [6.028, -0.004, 5.7], [6.028, 4.007, 5.7], [1.996, -0.004, 5.7], [1.996, 4.008, 5.7], [6.044, 2.001, 7.249], [1.978, 6.014, 7.249], [6.044, 6.012, 7.249], [1.978, 2.002, 7.25], [4.011, 6.009, 8.747], [4.011, 1.997, 8.746], [8.022, 1.997, 8.859], [8.022, 6.009, 8.858], [4.009, 4.002, 10.021], [4.012, 8.014, 10.021], [8.024, 4.003, 10.173], [8.022, 8.014, 10.173], [2.061, 4.0, 11.425], [2.062, 8.011, 11.418], [5.959, 4.002, 11.418], [5.961, 8.013, 11.425], [2.701, 6.009, 12.606], [2.704, 1.99, 12.604], [5.32, 6.004, 12.606], [5.316, 1.999, 12.604], [6.072, 5.991, 14.984], [6.066, 1.989, 14.988], [1.953, 1.98, 14.987], [1.947, 6.003, 14.983], [4.008, -0.008, 15.056], [4.012, 3.975, 15.057], [8.011, 3.985, 15.006], [8.032, -0.013, 15.005], [6.013, -0.022, 16.683], [4.008, 5.997, 16.708], [6.008, 3.99, 16.692], [4.009, 1.984, 16.717], [2.012, -0.019, 16.692], [8.021, 5.999, 16.716], [2.006, 3.993, 16.682], [8.021, 1.987, 16.724], [8.024, -0.021, 18.288], [6.014, 5.996, 18.267], [8.019, 3.995, 18.288], [6.01, 1.985, 18.276], [4.014, -0.023, 18.31], [2.004, 5.999, 18.268], [4.005, 3.993, 18.31], [2.008, 1.986, 18.275], [0.015, -0.042, 20.769], [6.036, 5.996, 20.795], [-0.01, 4.004, 20.768], [6.008, 2.003, 20.819], [4.02, -0.024, 20.8], [1.992, 5.988, 20.796], [4.008, 3.985, 20.8], [2.021, 1.958, 20.819], [6.057, -0.034, 22.364], [4.014, 5.992, 22.401], [6.022, 4.031, 22.402], [4.014, 1.981, 22.436], [2.005, -0.069, 22.402], [8.025, 5.993, 22.416], [1.971, 3.995, 22.364], [8.027, 1.981, 22.317]]}}, {"contact_face": "(100)", "contact_strains_percent": [0.8, -1.2], "area_angstrom2": 64.4, "formula": "Al16Cu16Ga34In16P36", "electron_barrier_eV": 1.09, "hole_barrier_eV": 1.14, "interface_energy_J_per_m2": 0.6, "rough_electron_barriers_at_the_semiconductors_upper_and_lower_faces_from_the_field_in_its_middle_eV": [1.17, 1.01], "k_mesh": [4, 4, 1], "largest_force_eV_per_angstrom": 0.073, "relaxation_settled": true, "thickest_mixed_layer_angstrom": 0.0, "contact_atoms": 50, "contact_atoms_over_3.6_angstrom_from_the_semiconductors": 39, "structure_from_the_learned_potential": {"lattice_angstrom": [[8.024, 0.0, 0.0], [0.0, 8.024, 0.0], [0.095, -3.943, 36.976]], "species": ["Ga", "Ga", "Ga", "Ga", "Ga", "Ga", "Ga", "Ga", "Cu", "Cu", "Cu", "Cu", "Ga", "Ga", "Ga", "Ga", "Ga", "P", "P", "P", "P", "In", "In", "In", "In", "P", "P", "P", "P", "Al", "Al", "Al", "Al", "P", "P", "P", "P", "In", "In", "In", "In", "P", "P", "P", "P", "Al", "Al", "Al", "Al", "P", "P", "P", "P", "In", "In", "In", "In", "P", "P", "P", "P", "Al", "Al", "Al", "Al", "P", "P", "P", "P", "In", "In", "In", "In", "P", "P", "P", "P", "Al", "Al", "Al", "Al", "P", "P", "P", "P", "Ga", "Ga", "Ga", "Ga", "Ga", "Ga", "Cu", "Cu", "Cu", "Cu", "Ga", "Ga", "Ga", "Ga", "Ga", "Ga", "Ga", "Cu", "Cu", "Cu", "Cu", "Ga", "Ga", "Ga", "Ga", "Ga", "Ga", "Ga", "Ga", "Cu", "Cu", "Cu", "Cu"], "cartesian_positions_angstrom": [[6.125, 2.19, -15.734], [0.232, 0.064, -15.76], [1.902, 1.91, -15.658], [7.886, 3.958, -15.699], [5.881, 5.9, -15.578], [3.896, 7.84, -15.51], [4.091, 4.214, -15.537], [2.171, 6.093, -15.564], [4.037, 2.01, -14.443], [8.021, 6.04, -14.38], [6.109, 0.09, -14.357], [1.966, 3.938, -14.156], [7.986, 2.014, -13.796], [7.925, 4.421, -12.665], [0.063, 7.654, -12.66], [4.095, 0.593, -12.59], [3.994, 3.421, -12.582], [1.974, 4.022, -11.43], [2.087, 8.009, -11.446], [6.062, 8.026, -11.375], [5.951, 4.056, -11.399], [1.966, 1.992, -9.87], [2.07, 6.025, -9.859], [6.065, 2.036, -9.835], [5.954, 6.038, -9.81], [0.014, 6.022, -8.342], [4.007, 2.015, -8.331], [0.015, 2.013, -8.268], [3.998, 6.023, -8.234], [0.004, 8.013, -6.998], [0.013, 4.035, -6.996], [4.01, 0.03, -6.985], [4.014, 3.996, -6.983], [6.022, 0.001, -5.704], [6.028, 4.011, -5.705], [2.004, 0.002, -5.699], [2.01, 4.011, -5.696], [6.018, 6.018, -4.14], [6.018, 2.006, -4.14], [2.006, 6.018, -4.14], [2.006, 2.006, -4.14], [0.0, 6.018, -2.588], [0.0, 2.006, -2.588], [4.012, 6.018, -2.588], [4.012, 2.006, -2.588], [0.0, 0.0, -1.294], [8.024, 4.012, -1.294], [4.012, 8.024, -1.294], [4.012, 4.012, -1.294], [6.018, 0.0, 0.0], [6.018, 4.012, 0.0], [2.006, 0.0, 0.0], [2.006, 4.012, 0.0], [6.018, 6.018, 1.552], [6.018, 2.006, 1.552], [2.006, 6.018, 1.552], [2.006, 2.006, 1.552], [0.0, 6.018, 3.104], [0.0, 2.006, 3.104], [4.012, 6.018, 3.104], [4.012, 2.006, 3.104], [0.0, 0.0, 4.398], [8.024, 4.012, 4.398], [4.012, 8.024, 4.398], [4.012, 4.012, 4.398], [6.019, -0.007, 5.699], [6.019, 4.006, 5.702], [2.005, -0.005, 5.674], [2.005, 4.004, 5.691], [1.986, 1.988, 7.234], [2.014, 6.022, 7.229], [6.032, 1.999, 7.262], [6.001, 6.014, 7.265], [3.994, 1.978, 8.768], [0.017, 6.024, 8.779], [3.987, 6.02, 8.824], [0.015, 1.978, 8.836], [3.971, 3.966, 10.063], [0.043, 4.033, 10.074], [3.986, 0.022, 10.119], [0.025, 7.977, 10.138], [6.016, 3.992, 11.271], [6.008, 7.998, 11.415], [2.012, 3.982, 11.449], [2.015, 8.017, 11.48], [5.664, 5.942, 12.634], [6.21, 2.034, 12.658], [2.357, 5.997, 12.767], [1.669, 1.981, 12.829], [7.982, 5.867, 13.878], [4.022, 2.225, 13.958], [7.861, 2.142, 14.356], [4.126, 5.863, 14.438], [6.07, 4.104, 14.588], [2.065, 1.978, 15.464], [0.138, 0.003, 15.476], [3.988, 0.12, 15.538], [1.974, 5.995, 15.578], [5.927, 1.81, 15.847], [6.147, 6.387, 15.796], [0.344, 4.043, 15.775], [3.746, 3.838, 15.953], [6.057, 4.077, 17.18], [4.021, 6.085, 17.138], [0.075, 1.965, 17.1], [2.07, -0.028, 17.118], [0.218, 4.18, 18.44], [6.219, 6.209, 18.535], [2.278, 2.183, 18.266], [4.216, 0.206, 18.481], [1.913, 5.938, 18.591], [7.979, 7.897, 18.45], [3.948, 3.946, 18.64], [5.981, 1.9, 18.587], [6.127, 4.056, 19.898], [4.082, 6.121, 19.94], [0.178, 2.045, 19.84], [2.105, 0.122, 19.86]]}, "structure_relaxed_in_r2scan": {"lattice_angstrom": [[8.024, 0.0, 0.0], [0.0, 8.024, 0.0], [0.089, -3.956, 37.046]], "species": ["Ga", "Ga", "Ga", "Ga", "Ga", "Ga", "Ga", "Ga", "Cu", "Cu", "Cu", "Cu", "Ga", "Ga", "Ga", "Ga", "Ga", "P", "P", "P", "P", "In", "In", "In", "In", "P", "P", "P", "P", "Al", "Al", "Al", "Al", "P", "P", "P", "P", "In", "In", "In", "In", "P", "P", "P", "P", "Al", "Al", "Al", "Al", "P", "P", "P", "P", "In", "In", "In", "In", "P", "P", "P", "P", "Al", "Al", "Al", "Al", "P", "P", "P", "P", "In", "In", "In", "In", "P", "P", "P", "P", "Al", "Al", "Al", "Al", "P", "P", "P", "P", "Ga", "Ga", "Ga", "Ga", "Ga", "Ga", "Cu", "Cu", "Cu", "Cu", "Ga", "Ga", "Ga", "Ga", "Ga", "Ga", "Ga", "Cu", "Cu", "Cu", "Cu", "Ga", "Ga", "Ga", "Ga", "Ga", "Ga", "Ga", "Ga", "Cu", "Cu", "Cu", "Cu"], "cartesian_positions_angstrom": [[6.115, 2.199, -15.804], [0.237, 0.041, -15.842], [1.916, 1.869, -15.733], [7.849, 3.996, -15.741], [5.882, 5.906, -15.642], [3.894, 7.843, -15.511], [4.097, 4.198, -15.542], [2.158, 6.086, -15.59], [4.036, 2.005, -14.419], [8.002, 6.062, -14.383], [6.159, 0.1, -14.452], [1.901, 3.908, -14.265], [7.993, 1.997, -13.903], [7.974, 4.463, -12.643], [0.004, 7.65, -12.625], [4.123, 0.45, -12.668], [3.981, 3.521, -12.642], [1.995, 4.034, -11.393], [2.083, 8.013, -11.461], [6.04, 8.02, -11.306], [5.962, 4.051, -11.414], [1.978, 1.988, -9.877], [2.072, 6.045, -9.846], [6.054, 2.046, -9.826], [5.96, 6.013, -9.786], [0.018, 6.021, -8.324], [4.003, 2.017, -8.318], [0.018, 2.015, -8.273], [3.998, 6.021, -8.222], [0.001, 8.015, -6.997], [0.016, 4.032, -6.992], [4.011, 0.03, -6.98], [4.008, 3.994, -6.975], [6.022, 0.002, -5.692], [6.027, 4.011, -5.695], [2.002, 0.003, -5.689], [2.007, 4.011, -5.68], [6.018, 6.018, -4.14], [6.018, 2.006, -4.14], [2.006, 6.018, -4.14], [2.006, 2.006, -4.14], [0.0, 6.018, -2.588], [0.0, 2.006, -2.588], [4.012, 6.018, -2.588], [4.012, 2.006, -2.588], [0.0, 0.0, -1.294], [8.024, 4.012, -1.294], [4.012, 8.024, -1.294], [4.012, 4.012, -1.294], [6.018, 0.0, 0.0], [6.018, 4.012, 0.0], [2.006, 0.0, 0.0], [2.006, 4.012, 0.0], [6.018, 6.018, 1.552], [6.018, 2.006, 1.552], [2.006, 6.018, 1.552], [2.006, 2.006, 1.552], [0.0, 6.018, 3.104], [0.0, 2.006, 3.104], [4.012, 6.018, 3.104], [4.012, 2.006, 3.104], [0.0, 0.0, 4.398], [8.024, 4.012, 4.398], [4.012, 8.024, 4.398], [4.012, 4.012, 4.398], [6.019, -0.005, 5.701], [6.019, 4.01, 5.705], [2.004, -0.004, 5.678], [2.004, 4.007, 5.694], [1.984, 1.989, 7.231], [2.013, 6.024, 7.23], [6.036, 2.0, 7.26], [6.002, 6.015, 7.263], [3.994, 1.982, 8.758], [0.013, 6.023, 8.776], [3.987, 6.024, 8.81], [0.015, 1.981, 8.826], [3.96, 3.972, 10.052], [0.046, 4.031, 10.072], [3.986, 0.023, 10.109], [0.015, 7.982, 10.133], [6.006, 3.994, 11.254], [5.998, 8.008, 11.421], [2.014, 3.992, 11.467], [2.013, 8.023, 11.473], [5.715, 5.939, 12.629], [6.229, 2.051, 12.67], [2.358, 6.024, 12.782], [1.684, 1.974, 12.841], [7.974, 5.854, 13.958], [4.041, 2.239, 14.015], [7.885, 2.166, 14.36], [4.146, 5.893, 14.422], [6.069, 4.093, 14.586], [2.078, 2.015, 15.479], [0.115, 0.015, 15.484], [4.02, 0.119, 15.564], [1.996, 5.997, 15.585], [5.965, 1.801, 15.873], [6.141, 6.366, 15.842], [0.359, 4.037, 15.801], [3.773, 3.884, 15.932], [6.044, 4.077, 17.18], [4.016, 6.078, 17.147], [0.122, 1.949, 17.079], [2.071, -0.015, 17.105], [0.213, 4.181, 18.419], [6.213, 6.221, 18.564], [2.256, 2.158, 18.404], [4.204, 0.192, 18.5], [1.904, 5.946, 18.608], [7.982, 7.891, 18.44], [3.929, 3.938, 18.632], [5.988, 1.9, 18.619], [6.113, 4.063, 19.904], [4.076, 6.098, 19.988], [0.162, 2.036, 19.843], [2.088, 0.083, 19.924]]}}, {"contact_face": "(001)", "contact_strains_percent": [-5.0, -5.0], "area_angstrom2": 64.4, "formula": "Al16Cu19Ga48In16P37", "electron_barrier_eV": 0.93, "hole_barrier_eV": 1.31, "interface_energy_J_per_m2": 0.48, "rough_electron_barriers_at_the_semiconductors_upper_and_lower_faces_from_the_field_in_its_middle_eV": [1.02, 0.84], "k_mesh": [4, 4, 1], "largest_force_eV_per_angstrom": 0.111, "relaxation_settled": true, "thickest_mixed_layer_angstrom": 1.3, "contact_atoms": 67, "contact_atoms_over_3.6_angstrom_from_the_semiconductors": 53, "structure_from_the_learned_potential": {"lattice_angstrom": [[8.024, 0.0, 0.0], [0.0, 8.024, 0.0], [1.081, 2.639, 41.022]], "species": ["Ga", "Ga", "Ga", "Ga", "Ga", "Ga", "Ga", "Ga", "Ga", "Ga", "Ga", "Ga", "Ga", "P", "P", "P", "P", "In", "In", "In", "In", "P", "P", "P", "P", "Al", "Al", "Al", "Al", "P", "P", "P", "P", "In", "In", "In", "In", "P", "P", "P", "P", "Al", "Al", "Al", "Al", "P", "P", "P", "P", "In", "In", "In", "In", "P", "P", "P", "P", "Al", "Al", "Al", "Al", "P", "P", "P", "P", "In", "In", "In", "In", "P", "P", "P", "P", "Al", "Al", "Al", "Al", "P", "P", "P", "P", "Ga", "Ga", "Ga", "Ga", "P", "Ga", "Ga", "Ga", "Ga", "Cu", "Ga", "Ga", "Ga", "Ga", "Ga", "Ga", "Ga", "Ga", "Ga", "Cu", "Cu", "Cu", "Cu", "Cu", "Cu", "Cu", "Cu", "Cu", "Ga", "Ga", "Ga", "Ga", "Ga", "Ga", "Ga", "Ga", "Ga", "Ga", "Ga", "Ga", "Ga", "Ga", "Ga", "Ga", "Ga", "Ga", "Cu", "Cu", "Cu", "Cu", "Cu", "Cu", "Cu", "Cu", "Cu"], "cartesian_positions_angstrom": [[2.101, 2.012, -14.954], [4.716, 7.331, -14.875], [4.717, 4.72, -14.873], [7.488, 7.33, -14.837], [4.731, 2.012, -14.84], [7.48, 2.011, -14.836], [7.492, 4.72, -14.836], [2.099, 7.346, -14.887], [2.102, 4.713, -14.882], [4.093, 3.558, -12.718], [4.104, 0.478, -12.718], [7.945, 0.518, -12.671], [7.942, 3.522, -12.667], [2.013, 3.917, -11.502], [2.018, 0.112, -11.51], [6.011, 3.925, -11.319], [6.018, 0.108, -11.321], [2.011, 6.03, -10.01], [6.022, 6.03, -9.885], [2.015, 2.012, -9.801], [6.012, 2.016, -9.674], [3.982, 6.025, -8.364], [0.038, 6.024, -8.366], [0.038, 2.011, -8.225], [3.978, 2.011, -8.212], [0.017, 8.0, -6.992], [0.019, 4.048, -6.993], [4.003, 4.051, -6.989], [4.001, 7.998, -6.988], [6.022, -0.013, -5.71], [6.023, 4.025, -5.711], [2.008, -0.014, -5.687], [2.01, 4.026, -5.687], [6.018, 6.018, -4.14], [6.018, 2.006, -4.14], [2.006, 6.018, -4.14], [2.006, 2.006, -4.14], [0.0, 6.018, -2.588], [0.0, 2.006, -2.588], [4.012, 6.018, -2.588], [4.012, 2.006, -2.588], [0.0, 0.0, -1.294], [8.024, 4.012, -1.294], [4.012, 8.024, -1.294], [4.012, 4.012, -1.294], [6.018, 0.0, 0.0], [6.018, 4.012, 0.0], [2.006, 0.0, 0.0], [2.006, 4.012, 0.0], [6.018, 6.018, 1.552], [6.018, 2.006, 1.552], [2.006, 6.018, 1.552], [2.006, 2.006, 1.552], [0.0, 6.018, 3.104], [0.0, 2.006, 3.104], [4.012, 6.018, 3.104], [4.012, 2.006, 3.104], [0.0, 0.0, 4.398], [8.024, 4.012, 4.398], [4.012, 8.024, 4.398], [4.012, 4.012, 4.398], [6.02, -0.007, 5.696], [6.02, 4.005, 5.696], [2.005, -0.006, 5.697], [2.005, 4.006, 5.696], [6.02, 6.011, 7.247], [6.014, 2.0, 7.247], [1.996, 2.002, 7.247], [2.002, 6.012, 7.249], [4.014, 6.005, 8.8], [4.005, 1.996, 8.803], [8.018, 1.994, 8.816], [8.023, 6.005, 8.817], [4.007, 8.01, 10.088], [4.013, 4.002, 10.094], [8.015, 8.013, 10.11], [8.02, 3.998, 10.112], [2.01, 8.015, 11.42], [5.999, 8.008, 11.415], [2.013, 3.976, 11.422], [6.009, 3.996, 11.424], [2.039, 5.995, 12.705], [5.99, 1.985, 12.791], [6.001, 6.0, 12.822], [2.083, 1.98, 12.835], [0.038, 1.967, 14.057], [7.754, 7.425, 14.288], [7.752, 4.516, 14.306], [4.07, 1.983, 14.352], [4.106, 5.987, 14.45], [1.716, 5.988, 15.042], [5.864, 7.346, 16.347], [5.866, 4.633, 16.359], [0.374, 1.978, 16.505], [3.234, 4.579, 16.536], [3.232, 7.399, 16.536], [5.701, 1.978, 16.514], [3.059, 1.981, 16.62], [0.518, 7.311, 16.764], [0.526, 4.658, 16.771], [4.511, 3.334, 18.366], [4.51, 0.624, 18.36], [4.525, 5.988, 18.338], [1.859, 3.316, 18.407], [1.852, 0.644, 18.39], [1.924, 5.985, 18.453], [7.153, 3.298, 18.343], [7.152, 0.659, 18.334], [7.122, 5.988, 18.374], [5.856, 4.647, 20.09], [5.836, 1.974, 20.073], [5.855, 7.329, 20.081], [3.206, 4.646, 20.171], [3.174, 1.973, 20.117], [3.204, 7.332, 20.148], [0.497, 4.649, 20.101], [0.484, 1.974, 20.095], [0.498, 7.328, 20.091], [5.878, 4.648, 22.598], [5.866, 1.975, 22.589], [5.87, 7.319, 22.591], [3.164, 4.649, 22.675], [3.165, 1.977, 22.632], [3.165, 7.318, 22.65], [0.478, 4.652, 22.617], [0.477, 1.977, 22.596], [0.481, 7.316, 22.608], [4.553, 3.314, 24.307], [4.542, 0.64, 24.284], [4.556, 5.987, 24.31], [1.792, 3.307, 24.33], [1.796, 0.644, 24.304], [1.795, 5.993, 24.344], [7.186, 3.297, 24.414], [7.192, 0.64, 24.402], [7.187, 6.005, 24.426]]}, "structure_relaxed_in_r2scan": {"lattice_angstrom": [[8.024, 0.0, 0.0], [0.0, 8.024, 0.0], [1.195, 2.637, 41.087]], "species": ["Ga", "Ga", "Ga", "Ga", "Ga", "Ga", "Ga", "Ga", "Ga", "Ga", "Ga", "Ga", "Ga", "P", "P", "P", "P", "In", "In", "In", "In", "P", "P", "P", "P", "Al", "Al", "Al", "Al", "P", "P", "P", "P", "In", "In", "In", "In", "P", "P", "P", "P", "Al", "Al", "Al", "Al", "P", "P", "P", "P", "In", "In", "In", "In", "P", "P", "P", "P", "Al", "Al", "Al", "Al", "P", "P", "P", "P", "In", "In", "In", "In", "P", "P", "P", "P", "Al", "Al", "Al", "Al", "P", "P", "P", "P", "Ga", "Ga", "Ga", "Ga", "P", "Ga", "Ga", "Ga", "Ga", "Cu", "Ga", "Ga", "Ga", "Ga", "Ga", "Ga", "Ga", "Ga", "Ga", "Cu", "Cu", "Cu", "Cu", "Cu", "Cu", "Cu", "Cu", "Cu", "Ga", "Ga", "Ga", "Ga", "Ga", "Ga", "Ga", "Ga", "Ga", "Ga", "Ga", "Ga", "Ga", "Ga", "Ga", "Ga", "Ga", "Ga", "Cu", "Cu", "Cu", "Cu", "Cu", "Cu", "Cu", "Cu", "Cu"], "cartesian_positions_angstrom": [[2.02, 2.007, -14.963], [4.658, 7.316, -14.922], [4.657, 4.738, -14.897], [7.401, 7.317, -14.948], [4.63, 2.015, -14.782], [7.432, 2.013, -14.784], [7.398, 4.74, -14.921], [2.012, 7.342, -14.997], [2.016, 4.718, -14.982], [4.134, 3.729, -12.704], [4.128, 0.308, -12.719], [8.006, 0.264, -12.742], [8.004, 3.771, -12.726], [2.048, 3.934, -11.476], [2.046, 0.092, -11.482], [6.065, 3.939, -11.312], [6.062, 0.064, -11.33], [2.028, 6.026, -9.967], [6.04, 6.019, -9.852], [2.023, 2.01, -9.812], [6.043, 1.997, -9.707], [4.002, 6.018, -8.342], [0.051, 6.019, -8.34], [0.05, 2.006, -8.233], [4.002, 2.005, -8.24], [0.026, 8.002, -6.986], [0.025, 4.035, -6.988], [4.015, 4.033, -6.99], [4.015, 8.002, -6.988], [6.03, -0.008, -5.701], [6.029, 4.021, -5.702], [2.019, -0.008, -5.682], [2.018, 4.02, -5.684], [6.018, 6.018, -4.14], [6.018, 2.006, -4.14], [2.006, 6.018, -4.14], [2.006, 2.006, -4.14], [0.0, 6.018, -2.588], [0.0, 2.006, -2.588], [4.012, 6.018, -2.588], [4.012, 2.006, -2.588], [0.0, 0.0, -1.294], [8.024, 4.012, -1.294], [4.012, 8.024, -1.294], [4.012, 4.012, -1.294], [6.018, 0.0, 0.0], [6.018, 4.012, 0.0], [2.006, 0.0, 0.0], [2.006, 4.012, 0.0], [6.018, 6.018, 1.552], [6.018, 2.006, 1.552], [2.006, 6.018, 1.552], [2.006, 2.006, 1.552], [0.0, 6.018, 3.104], [0.0, 2.006, 3.104], [4.012, 6.018, 3.104], [4.012, 2.006, 3.104], [0.0, 0.0, 4.398], [8.024, 4.012, 4.398], [4.012, 8.024, 4.398], [4.012, 4.012, 4.398], [6.015, -0.004, 5.695], [6.016, 4.005, 5.695], [2.002, -0.003, 5.697], [2.002, 4.008, 5.696], [6.004, 6.012, 7.24], [6.004, 2.0, 7.247], [1.984, 2.002, 7.246], [1.987, 6.012, 7.243], [3.995, 6.006, 8.785], [3.992, 1.998, 8.788], [8.004, 1.995, 8.804], [8.003, 6.007, 8.791], [3.982, 8.011, 10.073], [3.983, 4.003, 10.081], [7.991, 8.006, 10.093], [7.99, 4.006, 10.093], [1.982, 8.013, 11.394], [5.971, 8.014, 11.392], [1.976, 3.986, 11.396], [5.977, 3.999, 11.404], [2.036, 5.998, 12.687], [5.935, 1.988, 12.781], [5.982, 6.014, 12.768], [2.012, 1.985, 12.791], [-0.025, 1.963, 14.015], [7.708, 7.452, 14.316], [7.689, 4.497, 14.331], [3.973, 1.988, 14.281], [4.136, 5.995, 14.497], [1.699, 5.977, 15.034], [5.866, 7.351, 16.439], [5.863, 4.634, 16.452], [0.424, 1.986, 16.491], [3.231, 4.578, 16.553], [3.229, 7.403, 16.544], [5.716, 1.984, 16.499], [3.077, 1.986, 16.606], [0.528, 7.335, 16.764], [0.536, 4.631, 16.774], [4.524, 3.324, 18.378], [4.522, 0.636, 18.357], [4.52, 5.992, 18.345], [1.884, 3.309, 18.441], [1.881, 0.649, 18.409], [1.942, 5.988, 18.425], [7.19, 3.292, 18.382], [7.191, 0.677, 18.345], [7.159, 5.984, 18.4], [5.853, 4.662, 20.087], [5.857, 1.973, 20.078], [5.86, 7.333, 20.061], [3.218, 4.656, 20.178], [3.206, 1.973, 20.135], [3.216, 7.333, 20.149], [0.526, 4.662, 20.107], [0.52, 1.973, 20.102], [0.522, 7.324, 20.083], [5.893, 4.65, 22.639], [5.899, 1.988, 22.617], [5.894, 7.306, 22.609], [3.205, 4.65, 22.731], [3.199, 1.992, 22.684], [3.202, 7.303, 22.69], [0.495, 4.652, 22.648], [0.499, 1.989, 22.633], [0.498, 7.303, 22.62], [4.604, 3.31, 24.36], [4.588, 0.637, 24.307], [4.609, 5.991, 24.364], [1.802, 3.322, 24.35], [1.821, 0.63, 24.299], [1.805, 5.987, 24.372], [7.209, 3.324, 24.484], [7.209, 0.629, 24.368], [7.211, 5.987, 24.508]]}}], "notes_on_the_results": {"notes": ["in cells 1, 2, 3 and 4 the two interfaces together are rich in the semiconductor's anions, as the search could choose among a face's endings and add atoms; a real contact with fewer to draw on could have another barrier", "the search could add or remove atoms at the chemical potentials given, as if from a reservoir, and the interface energy includes what that gained; had the two crystals been their only source, with pure elements left over or the alloy's proportions shifted, the same cells would give 0.82 J/m², or less if those elements reacted in turn", "along (001) this ordered alloy is a stack of pure planes, and the search tried only three of each face's four endings, so which parent compound's layer meets the contact, and a surplus of up to a plane, may come from that limit or from only a slight preference"]}, "run_times": ["structure search with the learned potential PET-MAD, 4 runs (118 to 160 atoms): 698 to 1,071 s each on 16 vCPUs (AMD EPYC).", "r²SCAN relaxation in our DFT code, 4 runs (118 to 160 atoms): 86 to 163 s each on 16 vCPUs (AMD EPYC).", "r²SCAN single point in our DFT code (160 atoms): 1,288 s on 16 vCPUs (AMD EPYC).", "r²SCAN single point in our DFT code, 3 runs (118 to 136 atoms): 130 to 155 s each on 16 vCPUs (AMD EPYC)."]}